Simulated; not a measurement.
{"formula": "LaAu2", "space_group": "P6/mmm", "property": "optical response and colour of a metal", "method": {"name": "r²SCAN", "program": "dft", "known_error": "In our tests on 21 metals, its reflectance near 633 nm missed the measured one by 4 percentage points in the median, but by 19 to 28 in copper, TiN and AuAl₂, and in an earlier test by 38 in VN."}, "notes": ["The spectrum is that of independent particles, without local fields or spin–orbit coupling. The free electrons' damping isn't calculated, but taken as 0.1 eV. The transitions between bands are smeared by 0.1 eV, and their lifetimes, which would smooth peaks and dips, are left out.", "A reflectance is a flat surface's at normal incidence, and the colour is that of its mirror reflection in daylight. They and ε are means over polarisations. The film is free-standing and has that mean ε, and the sunlight is AM1.5G. The sphere is far smaller than the wavelength, and a value for a range is a mean over photon energy. The dip is the lowest clear local minimum from 390 to 750 nm, and its place is only rough.", "r²SCAN puts the filled d bands of Au too high, so any transitions from them begin too low, in a true metal by some tenths of an eV. r²SCAN misplaces the f levels of La, so the transitions from or to them are unreliable.", "The lowest plasmon is taken as the first energy at which ε₁ rises through zero with an ε₂ under 2, or under 5 if that zero is sharp. The strongest peak of energy loss can lie far higher."], "structure": {"cell": {"a": 4.757, "c": 3.721}, "sites": [["La", "1a", 0, 0, 0], ["Au", "2d", "1/3", "2/3", 0.5]], "relaxed_in": "r²SCAN", "starting_structure": "a calculated one from the Alexandria database"}, "values": {"unscreened_plasma_energy_of_free_electrons_eV": 4.98, "least_unscreened_plasma_energy_over_polarisations_eV": 4.25, "polarisation_of_plasmon_and_onset": "across c", "lowest_plasmon_eV": 2.98, "interband_onset_eV": null, "width_of_clear_window_above_plasmon_eV": 0.0, "reflectance_percent": {"450 nm": 48, "550 nm": 47, "633 nm": 64, "650 nm": 68}, "permittivity_at_633_nm": {"ε1": -7.5, "ε2": 7.0}, "dip_in_reflectance": {"wavelength_nm": 400, "reflectance_percent": 21}, "interband_ε2": {"0.5 eV": 50, "0.75 eV": 44, "1 eV": 31, "1.25 eV": 27, "1.5 eV": 23, "2 eV": 6.5, "3 eV": 4.0, "5 eV": 6.7}, "plasmonic_quality_−ε1/ε2_at_633_nm": 1.1, "colour_CIELAB": {"L*": 77, "a*": 6, "b*": 6, "C*": 8}, "sunlight_absorbed_by_an_opaque_piece_percent": 38, "daylight_through_a_10_nm_film_percent": 45, "width_of_hyperbolic_range_eV": 0.0, "absorption_of_a_small_sphere_in_water_um2_per_um3": {"400 to 700 nm": 33, "700 to 1350 nm": 4.8}, "mean_interband_ε2_from_800_to_2500_nm": 34}, "ground_state": {"method": "r²SCAN", "program": "dft", "energy_above_hull_meV_per_atom": 0, "magnetic_order": "none"}, "notes_on_the_results": {"notes": ["The free electrons' plasma energy is 4.98 eV (5.3 across c and 4.3 along c). The plasmon is given for light polarised across c, where the crystal conducts best. With the transitions between bands, the lowest plasmon lies at 2.98 eV, where that polarisation's ε₁ rises through zero and ε₂, with the free electrons' part, is 3.3. With such a loss a zero counts only if its width is under a fifth of its energy, and this one's width is 0.45 eV. By axis, the lowest plasmons are: 2.98 eV across c and 6.70 eV (a zero at 2.08 eV is too damped) along c.", "Up to 8 eV, the mean ε₂ of the transitions between bands has local peaks of 9.2 at 2.4 eV, 9.8 at 3.9 eV and 9.0 at 5.8 eV. For light polarised across c, the ε₂ of the transitions between bands is already over 1 at 0.3 eV, the lowest energy that is looked at, so no onset is given. It is over 1 at the plasmon, so no clear window, in which it would stay under 1, opens there.", "At 633 nm, by axis, ε is −9.9 + 7.0i across c and −2.7 + 7.0i along c. Depending on the polarisation, it reflects 72% across c and 47% along c, a contrast of 26 points by the unrounded values.", "Between 0.5 and 5 eV, a small sphere of it in water absorbs with its most prominent peak at 2.82 eV, where its cross-section for each volume is 61 μm² per μm³ and ε is −2.4 + 3.9i for the polarisation that absorbs most. The sphere's plasmon needs ε₁ near −3.5 and a small ε₂.", "From 6.71 eV to 7.18 eV, ε₁ is negative for one polarisation and positive for another, and that is the widest of several such stretches. But to count as hyperbolic it has to be larger in size than ε₂ in both, and no such range is 0.05 eV wide. Within that stretch it comes nearest at 6.92 eV, where ε is −1.8 + 4.1i across c and 0.79 + 3.8i along c."]}, "run_times": {"this_property": ["r²SCAN single point with independent-particle optics (3 atoms, 972 k-points, 60 bands, k·p interpolation between the k-points): 30 s on 4 vCPUs (AMD EPYC)."]}}